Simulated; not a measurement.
{"property": "how strain changes a hop's barrier", "host": "zinc-blende ZnSe", "formula": "ZnSe", "defect": "an interstitial Ar", "symbol": "Ar_i", "method": "Plane-wave PAW DFT, in a supercell of 256 sites with one k-point away from Γ, Gaussian smearing of 0.01 eV and no symmetry, at 0 K and without vibrations, dispersion or spin–orbit coupling. The starts are the lowest form and the highest saddle of the lowest path for long-range travel that a search with elastic bands had found in r²SCAN, without strain and with an older build. r²SCAN relaxed the atoms to 0.005 eV/Å without strain, and to 0.01 at each strain of the series. The saddle, to twice those forces, came from a minimum-mode search that tested its curvature and order once but not its ends, and was mostly followed by relaxations across that mode and our own Newton steps along it. HSE06 and PBEsol each moved the atoms again, without strain. Each method has its own lattice and elastic constants, and its cutoff's middle is 450 eV in r²SCAN, 390 eV in HSE06 and 390 eV in PBEsol. Each relaxed cell was searched for lower electronic states. A strained one starts from the unstrained structure and magnetic order, so another form may come lower under strain. Dipoles come from the stress less the perfect supercell's, averaged over the defect's own symmetry.", "known_error": "This kind missed its check against measurements. The main methods missed five measured migration volumes, all small, by 93% of their mean size on average. Only one was in a host with a gap, germanium, where r²SCAN has the right sign but over twice the size. No saddle's anisotropy was checked. A migration volume can depend on the supercell's size, mostly in oxides and Ge. In r²SCAN a larger supercell changed 13 of 77 migration volumes by over 10% and 0.5 Å³, with a median of 19% among those. Ten of them were among the 32 in oxides, and two among the five in Ge.", "definitions": "Strain and stress are positive in tension. The conventional cell's a lies along x and its b in the plane of x and y, and tensors are listed as xx, yy, zz, yz, xz and xy. The elastic dipole is minus the formation energy's slope in the strain, with the atoms' chemical potentials fixed. The relaxation volume is that energy's slope in the pressure, where 1 Å³ is 6.24 meV/GPa. It's the crystal's change of volume at a fixed number of sites. An atom's listed neighbours are only its nearest, and may leave out bonds that are over about a tenth longer. The barrier is the saddle's energy over the lowest form's, which needn't lie beside it, and leaves out the defect's formation. The migration dipole is the saddle's less the mean over the lowest form's orientations, and a positive migration volume means that pressure raises the barrier. Under biaxial strain the crystal is a film on the named plane with a free face, and under uniaxial stress a bar along the named direction with free sides, both by linear elasticity. Slopes are for the printed orientation under each equivalent plane or direction. The series takes at each sign the one that lowers the energy most, as if the defect could turn, and does so for the form and the saddle separately, so it gives the easiest copy of this hop, which needn't be enough for long-range travel. The barrier's slopes hold only while a strain splits the lowest form's orientations by less than kT.", "notes": ["This charge needn't be the stable one at a given Fermi level."], "host_crystal": {"space_group": "F-43m", "a_b_c_Å": {"r²SCAN": [5.667, 5.667, 5.667], "HSE06": [5.701, 5.701, 5.701], "PBEsol": [5.634, 5.634, 5.634]}, "volume_per_atom_Å3": {"r²SCAN": 22.74, "HSE06": 23.16, "PBEsol": 22.35}, "bulk_modulus_GPa": {"r²SCAN": 65, "HSE06": 62, "PBEsol": 65}, "elastic_constants_in_r²SCAN_GPa": {"C11": 90, "C12": 53, "C44": 41}, "band_gap_eV": {"r²SCAN": 1.88, "HSE06": 2.34, "PBEsol": 1.24}, "gap_under_pressure_meV_per_GPa": {"r²SCAN": 65.6, "HSE06": 72.1, "PBEsol": 60.9}}, "lowest_form": {"charge": 0, "net_spin_μB": 0, "structure_in_r²SCAN": {"point_group_within_0.04_Å": "-43m", "in_words": "One Ar lies between the sites, with 4 Zn at 2.64 Å and 6 Se at 2.98 Å.", "nearest_atoms_Å": ["Ar 0.00 0.00 0.00", "Zn -1.52 -1.52 1.52", "Zn 1.52 1.52 1.52", "Zn 1.52 -1.52 -1.52", "Zn -1.52 1.52 -1.52", "Se 0.00 0.00 2.98", "Se 0.00 0.00 -2.98", "Se 0.00 -2.98 0.00", "Se 2.98 0.00 0.00", "Se -2.98 0.00 0.00", "Se 0.00 2.98 0.00"]}, "Bader_charges_and_volumes_in_r²SCAN": "Ar -0.11 e and 17.3 Å³; the perfect host's Se -0.84 e and 30.9 Å³; the perfect host's Zn +0.84 e and 14.6 Å³", "elastic_dipole_eV": {"r²SCAN": [11.8, 11.8, 11.8, 0.0, 0.0, 0.0], "HSE06": [11.1, 11.1, 11.1, 0.0, 0.0, 0.0], "PBEsol": [11.1, 11.1, 11.1, 0.0, 0.0, 0.0]}, "relaxation_volume_Å3": {"r²SCAN": 28.9, "HSE06": 28.6, "PBEsol": 27.4}}, "saddle": {"charge": 0, "net_spin_μB": 0, "structure_in_r²SCAN": {"point_group_within_0.04_Å": "m", "in_words": "One Ar lies between the sites, with 1 Zn at 2.41 Å and 1 Se at 2.84 Å. One Se lies between the sites, with 3 Zn at 2.38 to 2.41 Å and 1 Ar at 2.84 Å. One Zn lies between the sites, with 1 Ar at 2.41 Å and 3 Se at 2.42 to 2.43 Å. A site of Se, which in the perfect crystal has 4 neighbours at a mean 2.45 Å, is empty, with 3 Zn at 2.59 Å from its middle. A site of Zn, which in the perfect crystal has 4 neighbours at a mean 2.45 Å, is empty, with 3 Se at 2.59 to 2.74 Å from its middle. The host's other largest moves are Se by 0.37 Å, Se by 0.33 Å, Se by 0.33 Å and Se by 0.32 Å.", "nearest_atoms_Å": ["Se -1.47 -1.60 1.60", "Zn 1.47 1.44 -1.44", "Ar -0.17 0.18 -0.18", "Zn 0.71 -2.29 2.29", "Zn -2.20 -2.31 -0.57", "Zn -2.20 0.57 2.31", "Se 2.35 2.26 0.66", "Se 2.35 -0.66 -2.26", "Se -0.57 2.38 -2.38", "Se -0.60 -3.78 3.78", "Se -3.69 -3.78 0.73", "Se -3.69 -0.73 3.78"]}, "Bader_charges_and_volumes_in_r²SCAN": "Ar -0.06 e and 24.0 Å³; Se -0.83 e and 27.1 Å³; Zn +0.87 e and 13.8 Å³", "elastic_dipole_eV": {"r²SCAN": [11.1, 11.8, 11.8, -6.8, -5.3, 5.3], "HSE06": [10.7, 11.3, 11.3, -6.3, -5.2, 5.2], "PBEsol": [10.4, 10.9, 10.9, -5.9, -4.9, 4.9]}, "relaxation_volume_Å3": {"r²SCAN": 28.4, "HSE06": 28.5, "PBEsol": 26.3}}, "hop": {"largest_moves_between_its_ends": "Ar by (0.0, 2.8, 2.8) Å", "barrier_eV": {"r²SCAN": 0.37, "HSE06": 0.35, "PBEsol": 0.25}, "migration_dipole_eV": {"r²SCAN": [-0.7, 0.0, 0.0, -6.8, -5.3, 5.3], "HSE06": [-0.4, 0.2, 0.2, -6.3, -5.2, 5.2], "PBEsol": [-0.8, -0.3, -0.3, -5.9, -4.9, 4.9]}, "migration_volume_Å3": {"r²SCAN": -0.5, "HSE06": 0.0, "PBEsol": -1.1}, "slopes_of_the_barrier": {"meV_per_%_of_biaxial_strain": {"(0 0 1), (0 1 0)": {"r²SCAN": 7, "HSE06": 4, "PBEsol": 7}, "(1 0 0)": {"r²SCAN": -9, "HSE06": -8, "PBEsol": -4}}, "meV_per_%_of_strain_under_uniaxial_stress": {"[1 1 0], [1 0 -1]": {"r²SCAN": -49, "HSE06": -50, "PBEsol": -45}, "[1 -1 0], [1 0 1]": {"r²SCAN": 56, "HSE06": 54, "PBEsol": 53}, "[0 1 1]": {"r²SCAN": 63, "HSE06": 59, "PBEsol": 57}, "[0 1 -1]": {"r²SCAN": -72, "HSE06": -67, "PBEsol": -60}}}, "classical_rates_with_an_assumed_prefactor_of_1e13_per_s": {"at_400_°C": {"log10_of_hops_per_s": {"r²SCAN": 10.2, "HSE06": 10.4, "PBEsol": 11.1}, "factor_at_1_GPa_of_pressure": {"r²SCAN": 1.1, "HSE06": 1.0, "PBEsol": 1.1}, "range_of_the_methods_in_decades": 0.9}}}, "agreement_of_the_methods": "Each of the defect's volumes and slopes has 3 methods. Of the 8 that aren't close to zero, they agree on every sign, and their range is a median 9% of the largest size.", "series_in_r²SCAN": {"hydrostatic_pressure": {"volume_change_%": [-1.5, 0.0, 1.5], "pressure_GPa": [1.01, 0.0, -0.94], "lowest_form": {"change_in_formation_energy_meV": [180, 0, -173], "mean_distance_from_Ar_to_its_4_nearest_Zn_Å": [2.624, 2.637, 2.651]}, "saddle": {"change_in_formation_energy_meV": [175, 0, -172], "mean_distance_from_Ar_to_its_1_nearest_Zn_Å": [2.414, 2.413, 2.413]}, "barrier_eV": [0.367, 0.373, 0.374]}, "biaxial_strain_on_(0 0 1)_unless_another_is_named": {"strain_%": [-2.0, -1.0, 0.0, 1.0, 2.0], "stress_GPa": [-1.73, -0.84, 0.0, 0.78, 1.52], "volume_change_per_unit_strain": 0.83, "lowest_form": {"change_in_formation_energy_meV": [211, 101, 0, -93, -179], "mean_distance_from_Ar_to_its_4_nearest_Zn_Å": [2.622, 2.63, 2.637, 2.645, 2.653]}, "saddle": {"plane": ["(0 0 1)", "(0 0 1)", null, "(1 0 0)", "(1 0 0)"], "change_in_formation_energy_meV": [165, 86, 0, -111, -230], "mean_distance_from_Ar_to_its_1_nearest_Zn_Å": [2.422, 2.418, 2.413, 2.422, 2.431]}, "barrier_eV": [0.326, 0.358, 0.373, 0.355, 0.322]}, "uniaxial_stress_along_[1 1 0]_unless_another_is_named": {"strain_%": [-1.0, 0.0, 1.0], "stress_GPa": [-0.83, 0.0, 0.8], "volume_change_per_unit_strain": 0.42, "lowest_form": {"change_in_formation_energy_meV": [49, 0, -49], "mean_distance_from_Ar_to_its_4_nearest_Zn_Å": [2.634, 2.637, 2.641]}, "saddle": {"direction": ["[0 1 1]", null, "[0 1 -1]"], "change_in_formation_energy_meV": [-16, 0, -124], "mean_distance_from_Ar_to_its_1_nearest_Zn_Å": [2.418, 2.413, 2.428]}, "barrier_eV": [0.307, 0.373, 0.298]}}, "run_times": ["r²SCAN relaxation and search for lower states of the perfect supercell, in the DFT code (256 atoms): 343 s on 32 vCPUs (Intel Xeon).", "r²SCAN relaxation and search for lower states, in the DFT code (257 atoms): 442 s on 32 vCPUs (Intel Xeon 6975P-C).", "r²SCAN relaxations and searches for lower states under strain of the perfect supercell, in the DFT code, 6 runs (256 atoms): 743 to 1,732 s each on 32 vCPUs (AMD EPYC 9755, Intel Xeon 6975P-C).", "r²SCAN relaxations and searches for lower states under strain, in the DFT code (257 atoms): 2,965 s on 32 vCPUs (AMD EPYC).", "r²SCAN saddle search and search for lower states, in the DFT code (257 atoms): 2,689 s on 32 vCPUs (AMD EPYC 9755).", "r²SCAN saddle searches and searches for lower states under strain, in the DFT code (257 atoms): 4,449 s on 32 vCPUs (AMD EPYC 9755).", "HSE06 relaxation and search for lower states of the perfect supercell, in the DFT code (256 atoms): 89 s on one H100.", "HSE06 relaxation and search for lower states, in the DFT code (257 atoms): 94 s on one H100.", "HSE06 saddle search and search for lower states, in the DFT code (257 atoms): 100 s on one H100.", "PBEsol relaxation and search for lower states of the perfect supercell, in the DFT code (256 atoms): 365 s on 32 vCPUs (AMD EPYC 9755).", "PBEsol relaxation and search for lower states, in the DFT code (257 atoms): 411 s on 32 vCPUs (AMD EPYC 9755).", "PBEsol saddle search and search for lower states, in the DFT code (257 atoms): 372 s on 32 vCPUs (Intel Xeon 6975P-C)."]}